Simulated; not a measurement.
{"formula": "Y2Cu2Sn", "space_group": "Immm", "property": "orbital make-up of the electronic states", "method": {"name": "r²SCAN, with Löwdin's projections of the states", "program": "our DFT code", "known_error": "In our tests on 61 crystals, our DFT code and VASP agreed within 0.05 eV on a centre and 1 point on a share nine times in ten, but another choice of orbitals often changes a share by 10 to 60% of itself, and typically moves a centre by 0.1 eV, or by 0.3 for an early metal's d and 0.7 for a metal's p."}, "notes": ["Our DFT code projects the states on free atoms' orbitals, made orthogonal by Löwdin's method, and our own script averages over energy, so counts and shares are approximate.", "A shell's centre is the mean energy of the middle 80% of its filled states, over all its element's atoms, and its marks are the means around their 10% and 90% points. Its count includes its share of the bonds, so a formally empty shell has one too.", "Energies are from the Fermi level, and states are counted down to −12 eV, or −17 for Y 4d, Sn 5s and Sn 5p. A shell may have gaps between its marks, so its centre is a mean and needn't be a level. Weight in a distant band can pull a mark far out, and the centre too.", "Densities of states are of both spins, and are converged to about 5%, except beside narrow peaks and in dips. Those at the Fermi level are averaged over about 0.1 eV, so beside a steep edge they take in its tail.", "The rest of the states lies in shells that aren't named, such as most elements' outer s, or in no orbital, as between the atoms. Most metals' empty p shells aren't projected on, so their neighbours' counts and shares take in part of that weight.", "The d shell of Y is wide enough to take in part of the neighbours' states, so its weight in the filled states and at the Fermi level can be too high.", "These states are calculated without spin–orbit coupling, which would split Sn 5p."], "caution": "The crystal's structure or ground state is in some doubt; see the notes after the results.", "values": {"filled_shells": {"Y 4d": {"electrons_per_atom": 2.1, "centre_eV": -2.06, "lower_mark_eV": -5.4, "upper_mark_eV": -0.2}, "Cu 3d": {"electrons_per_atom": 9.7, "centre_eV": -3.41, "lower_mark_eV": -4.0, "upper_mark_eV": -2.6}, "Sn 5s": {"electrons_per_atom": 1.4, "centre_eV": -7.94, "lower_mark_eV": -9.0, "upper_mark_eV": -3.4}, "Sn 5p": {"electrons_per_atom": 3.4, "centre_eV": -2.77, "lower_mark_eV": -5.2, "upper_mark_eV": -0.8}}, "states_at_the_fermi_level_per_eV_per_atom": 0.67, "mean_states_per_eV_per_atom_in_ranges_from_the_fermi_level": {"−1.5 to 0 eV": 0.51, "−0.3 to 0 eV": 0.69, "0 to 0.3 eV": 0.6, "0 to 1.5 eV": 0.72}, "shares_at_the_fermi_level_percent": {"Y 4d": 63, "Sn 5p": 9, "Cu 3d": 5, "Sn 5s": 1, "the rest": 22}, "states_at_the_fermi_level_per_eV_per_atom_of_its_element": {"Y 4d": 1.05, "Cu 3d": 0.082, "Sn 5s": 0.028, "Sn 5p": 0.3}}, "structure": {"cell": {"a": 4.219, "b": 5.757, "c": 8.674}, "sites": [["Y", "4i", 0, 0, 0.2964], ["Cu", "4g", 0, 0.2907, 0], ["Sn", "2b", 0, 0.5, 0.5]], "relaxed_in": "r²SCAN", "starting_structure": "a calculated one from the Alexandria database"}, "ground_state": {"method": "r²SCAN", "program": "our DFT code", "energy_above_hull_meV_per_atom": 78, "magnetic_order": "ferromagnetic", "kind_of_order_is_decided_in_this_method": false}, "notes_on_the_results": {"notes": ["Within 1.5 eV of the Fermi level the density of states, per eV and atom and averaged over about 0.1 eV, is highest (0.98) at +0.75 eV. It stays above half of that from −0.62 to +1.33 eV. Within 1.5 eV of the Fermi level it is lowest (0.37) at −0.90 eV.", "The remaining notes are on the crystal's structure and ground state.", "Another structure of this formula, one from Alexandria in space group Cmmm, lies 36 meV per atom below the crystal.", "The magnetic order is undecided, since the lowest states are too close to rank with confidence. DFT often gives a metal weak moments that the real one lacks, so this one's may not be real."]}, "run_times": {"this_property": ["Our DFT code, r²SCAN single point with density of states (5 atoms, 10×10×10 k-mesh, 19×19×19 k-mesh for the density of states, spin-polarised): 50 s on 16 vCPUs (AMD EPYC)."]}}